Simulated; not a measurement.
{"step": "CH3CCHC(CH3)O* → CH3CCHCCH3* + O*", "face": "RuAl(100)", "about": "Part of a network of reactions for the thermal atomic layer deposition of RuAl on itself. The slab was cut from the crystal at rev-vdW-DF2's lattice (a = 2.993 Å), and is 8.8 Å thick, with its lowest 57% of atoms held and Al outermost. In rev-vdW-DF2 it had the lowest surface energy of 8 endings of 5 low-index faces that aren't polar, each in its smallest cell, at chemical potentials midway between those of the film's equilibria with its two neighbouring solids. In rev-vdW-DF2's tests of this slab with Cl, CO and an adatom, a finer k-mesh than the energies' moved an energy of adsorption by up to 0.02 eV (0.9%), a wider cell (where the site was the same) by 0.02 eV (0.9%), and more held layers by 0.02 eV (1.2%), where the percentages are of those energies' mean size.", "method": "Plane-wave PAW DFT in our DFT code. rev-vdW-DF2 made the structures and vibrations, from starts that learned potentials proposed, and r²SCAN+rVV10, optB88-vdW and RPBE are single points on those structures. optB88-vdW is close kin to rev-vdW-DF2, so their agreement shows little, and RPBE has no dispersion, so it binds large fragments too weakly. A star marks what is adsorbed. Each fragment is alone in its cell on a clean face, where a film that grows is crowded and rough. Energies are electronic, with no zero-point energy unless they say so. The slab is Al48Ru36, with its lowest 48 atoms held, in a cell of 1.07 nm² by 25 Å, with a dipole correction. Its k-mesh is 2×2 shifted for structures and 3×3 for energies, which are extrapolated from a Gaussian smearing of 0.2 eV. Each energy had a search for lower electronic states. rev-vdW-DF2's also tested for a magnet, and the other methods have spin only where it found one. Wavenumbers are with the slab held still, so by the reduced mass the stretch of a bond to one of its atoms is too low, by up to about half where that atom is much the lighter. Reactants and products are each at their lowest found, and apart, from runs that aren't among those timed here. Atoms count as bonded within 1.22 times the sum of their covalent radii plus 0.1 Å, and hollows of different stacking aren't told apart.", "search": "The learned potential PET-MAD began 18 scans and 40 guesses with the bonds half made, and refined the lowest, which it also tried at 24 other places. Another learned potential climbed from 32 copies of the lowest tops. DFT tried 1 of the lowest paths, and a lower one may exist. Moves between sites and conformers are taken to be faster than the step. One calculator jumped between all these structures, which is the likely cause of any warning on its trajectory's energy.", "known_errors": ["Against 15 barriers of small molecules on Ru, Rh, Ir and NiAl, derived from measurements (three are those of functionals that match molecular beams, one of them RPBE), the mean absolute error was 0.41 eV (46% of the mean size) in rev-vdW-DF2, 0.50 (55%) in r²SCAN+rVV10, 0.35 (39%) in optB88-vdW and 0.16 (18%) in RPBE. On average rev-vdW-DF2 put the 7 from the gas 0.56 eV (77%) too low, the 5 splittings on the surface 0.29 eV (31%) too low and the 3 recombinations 0.28 eV (22%) too high. In rev-vdW-DF2, 29 differences between them of over 0.2 eV (0.87 on average) were 58% off, and 86% had the right sign. So rev-vdW-DF2 missed our pass mark (0.2 eV and 25%, with differences under 50% off and 85% right in sign). RPBE met it. Trends between faces are barely tested. No measured case had a halogen, a precursor or a large ligand, or was on Mo or a silicide.", "A random 162 steps were searched again on PET-MAD alone, about three times as hard and from another seed. In rev-vdW-DF2 its top was over 0.1 eV lower (about 14% of a typical barrier) in 24, and that much higher in 11. Only 10 of the lower ones were converged saddles that lead to the products, and those were at most 0.5 eV lower.", "As a test of the program alone, VASP made r²SCAN+rVV10 single points on the same structures for 1099 steps of smaller fragments without spin. Its barriers differed from our DFT code's by a mean 0.004 eV (0.6% of their mean size), and by at most 0.03."], "outcome": "The top is a saddle that was converged on DFT's forces, with a negative curvature along its mode. DFT relaxations from its two sides gave the structures before and after it. Those could stop at 0.05 eV/Å, so either may be a shelf and no true minimum.", "top_above_the_reactants_eV": {"rev-vdW-DF2": 0.55, "r²SCAN+rVV10": 0.55, "optB88-vdW": 0.43, "RPBE": 0.61, "range": "0.18 eV, 34% of their mean size (0.12 eV without RPBE)"}, "reaction_energy_eV": {"rev-vdW-DF2": -0.39, "r²SCAN+rVV10": -0.28, "optB88-vdW": -0.52, "RPBE": -0.37, "range": "0.24 eV, 62% of their mean size (0.24 eV without RPBE)", "signs": "agree"}, "rates": {"about": "By transition-state theory, at kT/h over the highest in free energy of the top and the two sides, with no tunnelling, diffusion or count of equivalent paths. Where two fragments meet, a constant is per site, and is to be multiplied by both coverages. The adsorbate's atoms vibrate harmonically on a rigid slab, with imaginary modes and those under 50 cm⁻¹ raised to that, which understates the entropy of what is loosely bound.", "°C": [200, 300, 400], "forward": {"rev-vdW-DF2_zero_point_change_to_the_top_eV": -0.06, "rev-vdW-DF2_prefactor_over_the_top_at_300_°C_per_s": "8.2e+12", "log10_rate_constant_per_s": {"rev-vdW-DF2": [7.7, 8.6, 9.3], "r²SCAN+rVV10": [7.6, 8.6, 9.3], "optB88-vdW": [8.9, 9.6, 10.2], "RPBE": [7.0, 8.1, 8.9], "range": [1.9, 1.5, 1.3], "range_without_RPBE": [1.3, 1.0, 0.9]}}, "backward": {"rev-vdW-DF2_zero_point_change_to_the_top_eV": 0.02, "rev-vdW-DF2_prefactor_over_the_top_at_300_°C_per_s": "1.3e+12", "log10_rate_constant_per_s": {"rev-vdW-DF2": [2.0, 3.8, 5.0], "r²SCAN+rVV10": [3.1, 4.7, 5.8], "optB88-vdW": [1.9, 3.6, 4.9], "RPBE": [1.6, 3.4, 4.7], "range": [1.5, 1.3, 1.1], "range_without_RPBE": [1.2, 1.1, 0.9]}}}, "in_rev-vdW-DF2": {"apart": {"CH3CCHC(CH3)O*": "C to 2 Al; O to 1 Al", "CH3CCHCCH3*": "C to 2 Al (×2)", "O*": "O to 2 Al"}, "along_the_path": {"before": {"eV_against_the_top_on_the_structures_mesh": -0.21, "parting_C8–O13_Å": 1.55, "bonded": "C to 1 Al (×2); O to 2 Al"}, "top": {"eV_against_the_top_on_the_structures_mesh": 0.0, "parting_C8–O13_Å": 2.1, "bonded": "C to 1 Al (×2); O to 2 Al"}, "after": {"eV_against_the_top_on_the_structures_mesh": -0.35, "parting_C8–O13_Å": 3.67, "bonded": "C to 1 Al (×2); O to 2 Al"}}, "at_the_top": {"bonds_to_the_slab_Å": {"C5–Al(s)": [2.0], "C8–Al(s)": [2.08], "O13–Al(s)": [1.81, 1.88]}, "own_bonds_Å": {"C1–C5": 1.5, "C5–C6": 1.37, "C6–C8": 1.44, "C8–C9": 1.5}, "bader_charge_e": -2.57, "bader_charges_e": {"C1": 0.01, "C5": -0.61, "C6": -0.04, "C8": -0.45, "C9": 0.02, "O13": -1.44}, "work_function_eV": {"clean": 3.36, "with_it": 3.65}, "largest_move_of_a_slab_atom_Å": 0.27, "wavenumbers_cm-1": "213i 75 114 122 148 182 206 225 239 293 349 375 440 514 520 557 834 921 923 979 988 1058 1117 1218 1299 1328 1334 1402 1407 1414 1420 1498 2880 2889 2897 2922 2950 2955 2978", "structure_Å": "C1 0.00 0.00 3.07; H2 -0.21 0.13 4.15; H3 0.87 0.63 2.81; H4 0.34 -1.04 2.92; C5 -1.18 0.31 2.20; C6 -2.38 0.57 2.80; H7 -2.46 0.52 3.90; C8 -3.61 0.82 2.09; C9 -4.82 0.91 2.97; H10 -4.83 0.14 3.76; H11 -5.77 0.87 2.41; H12 -4.79 1.90 3.47; O13 -4.01 -1.08 1.29; Al(s) -1.11 0.19 0.21; Al(s) -3.65 1.73 0.22; Al(s) -5.29 -0.73 0.06; Al(s) -2.97 -2.18 0.17"}}, "run_times": ["a search for a fragment's poses with the learned potential PET-MAD (97 atoms): 643 s on 16 vCPUs (AMD EPYC).", "a search for a step's saddles with the learned potential PET-MAD (97 atoms): 1,543 s on 16 vCPUs (AMD EPYC).", "rev-vdW-DF2 search for a saddle and its ends in our DFT code, with the learned potential PET-MAD choosing the steps (97 atoms): 522 s on 16 vCPUs (AMD EPYC).", "rev-vdW-DF2 relaxation of a slab in our DFT code (84 atoms): 28 s on 16 vCPUs (AMD EPYC).", "rev-vdW-DF2 single point on a slab in our DFT code, with a search for lower electronic states, 3 runs (84 to 97 atoms): 19 to 449 s each on 16 vCPUs (AMD EPYC).", "r²SCAN+rVV10 single point on a slab in our DFT code, with a search for lower electronic states, 2 runs (84 to 97 atoms): 89 to 119 s each on 16 vCPUs (AMD EPYC).", "optB88-vdW single point on a slab in our DFT code, with a search for lower electronic states, 2 runs (84 to 97 atoms): 35 to 42 s each on 16 vCPUs (AMD EPYC).", "RPBE single point on a slab in our DFT code, with a search for lower electronic states, 2 runs (84 to 97 atoms): 21 to 49 s each on 16 vCPUs (AMD EPYC).", "searches for saddles and their ends with a learned potential, and not DFT (97 atoms): 28 s on one shared H100.", "rev-vdW-DF2 force constants of an adsorbate by finite differences in our DFT code, 3 runs (97 atoms): 315 to 636 s each on 16 vCPUs (AMD EPYC)."]}